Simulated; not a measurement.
{"formula": "Rb2HoYS4", "space_group": "P2/m", "property": "refractive index and optical absorption", "method": {"name": "r²SCAN+rVV10 by independent particles, moved to HSE06's gap, without excitons, local fields, phonons or spin–orbit coupling", "program": "our DFT code", "known_error": "We have no test with 4f electrons held in the core, and in our tests on 54 other crystals with direct gaps over 1.2 eV, it missed the refractive index measured below the gap by 3% on average."}, "notes": ["The 4f electrons of Ho are held in the core, so every transition from or to them is missing, and the real crystal can absorb light below these onsets.", "The onsets share the error of HSE06's gap. In our tests on six semiconductors with 4f electrons in the core, HSE06's gap was narrower than the measured one, mostly an edge of absorption, by 0.35 eV on average and by up to 0.6.", "The remaining notes are on the crystal's structure and ground state.", "Ho is calculated as trivalent, with its 4f electrons held in the core, so their moment and levels are left out. Its PAW file is pslibrary's, regenerated with an added f projector that was set by agreement with VASP.", "The gap in r²SCAN+rVV10 is usually too narrow, but the 4f levels that are left out, above all Pr's and Tb's, can really lie inside a wide gap, and make the real one narrower still."], "values": {"refractive_index_at_long_wavelengths": 2.14, "electronic_permittivity": 4.6, "refractive_index_at_589_nm": 2.24, "refractive_index_at_589_nm_by_polarisation": {"perpendicular to the ab plane": 2.17, "along b": 2.27, "along a": 2.27}, "birefringence_at_long_wavelengths": 0.081, "birefringence_at_589_nm": 0.102, "abbe_number": 16, "onset_of_direct_absorption_at_1_per_μm_eV": 3.9, "onset_above_band_gap_eV": 0.67, "onset_of_direct_absorption_at_10_per_μm_eV": 3.96, "direct_absorption_at_589_nm_per_μm": 0, "efficiency_of_an_ideal_solar_cell_0.5_μm_thick_by_direct_absorption_percent": 0.1}, "structure": {"cell": {"a": 6.983, "b": 4.031, "c": 7.955, "beta": 107.01}, "sites": [["Rb", "1a", 0, 0, 0], ["Rb", "1e", 0.5, 0.5, 0], ["Ho", "1f", 0, 0.5, 0.5], ["Y", "1g", 0.5, 0, 0.5], ["S", "2m", 0.2295, 0, 0.6931], ["S", "2n", 0.2673, 0.5, 0.3063]], "relaxed_in": "r²SCAN+rVV10", "starting_structure": "a calculated one from the Alexandria database"}, "ground_state": {"method": "r²SCAN+rVV10", "program": "our DFT code", "energy_above_hull_meV_per_atom": 0, "magnetic_order_without_4f_moments": "none"}, "notes_on_the_results": {"notes": ["Every transition is moved up by 0.60 eV, which makes the least direct gap 3.23 eV, as in HSE06. That is also its band gap.", "The transition across r²SCAN+rVV10's least direct gap, at Γ, is forbidden or nearly so: its Kane energy 2|p|²/m is under 0.01 eV. The first transition at that point whose mean Kane energy is 1 eV or more lies 0.69 eV higher.", "Direct absorption that is under 1 per μm, but can still matter in a thick piece, begins at the least direct gap of 3.23 eV.", "The polarisations' onsets lie close together: their spread, from where one reaches 1 per μm to where all do, is 0.01 eV.", "Up to 10 eV, the mean ε₂, smoothed by 0.1 eV, has peaks of 6.8 at 4.7 eV, 7.4 at 7.0 eV and 7.0 at 8.1 eV."]}, "run_times": {"this_property": ["Our DFT code, HSE06 single point with band energies (8 atoms, 50 k-points, bands at 5 k-points): 66 s on 16 vCPUs (Intel Xeon).", "Our DFT code, r²SCAN+rVV10 single point with independent-particle optics (8 atoms, 80 k-points, 81 bands, k·p interpolation between the k-points): 34 s on 4 vCPUs (AMD EPYC).", "Our DFT code, r²SCAN+rVV10 single point with independent-particle optics (8 atoms, 80 k-points, 1 k-point for the optics, 28 empty bands): 16 s on 4 vCPUs (AMD EPYC).", "Together these used 21 vCPU-minutes."]}}